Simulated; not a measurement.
{"formula": "La2MgRh4Bi3", "space_group": "P-4m2", "property": "optical response and colour of a metal", "method": {"name": "r²SCAN", "program": "dft", "known_error": "In our tests on 21 metals, its reflectance near 633 nm missed the measured one by 4 percentage points in the median, but by 19 to 28 in copper, TiN and AuAl₂, and in an earlier test by 38 in VN."}, "notes": ["The spectrum is that of independent particles, without local fields or spin–orbit coupling. The free electrons' damping isn't calculated, but taken as 0.1 eV. The transitions between bands are smeared by 0.1 eV, and their lifetimes, which would smooth peaks and dips, are left out.", "A reflectance is a flat surface's at normal incidence, and the colour is that of its mirror reflection in daylight. They and ε are means over polarisations. The film is free-standing and has that mean ε, and the sunlight is AM1.5G. The sphere is far smaller than the wavelength, and a value for a range is a mean over photon energy.", "r²SCAN misplaces the f levels of La, so the transitions from or to them are unreliable.", "The lowest plasmon is taken as the first energy at which ε₁ rises through zero with an ε₂ under 2, or under 5 if that zero is sharp. The strongest peak of energy loss can lie far higher. Over 8 eV ε₁ often grazes zero, so the plasmon can be many eV wide, and another zero could have counted. Its energy hasn't been tested against measurement."], "values": {"unscreened_plasma_energy_of_free_electrons_eV": 2.87, "least_unscreened_plasma_energy_over_polarisations_eV": 2.4, "polarisation_of_plasmon_and_onset": "across c", "lowest_plasmon_eV": 11.6, "interband_onset_eV": null, "reflectance_percent": {"450 nm": 48, "550 nm": 49, "633 nm": 49, "650 nm": 48}, "permittivity_at_633_nm": {"ε1": 4.6, "ε2": 18}, "interband_ε2": {"0.5 eV": 60, "0.75 eV": 37, "1 eV": 32, "1.25 eV": 20, "1.5 eV": 14, "2 eV": 18, "3 eV": 11, "5 eV": 7.6}, "colour_CIELAB": {"L*": 76, "a*": 0, "b*": 2, "C*": 2}, "sunlight_absorbed_by_an_opaque_piece_percent": 47, "daylight_through_a_10_nm_film_percent": 27, "width_of_hyperbolic_range_eV": 0.0, "absorption_of_a_small_sphere_in_water_um2_per_um3": {"400 to 700 nm": 17, "700 to 1350 nm": 7.0}, "mean_interband_ε2_from_800_to_2500_nm": 30}, "structure": {"cell": {"a": 4.428, "c": 11.494}, "sites": [["La", "2g", 0, 0.5, 0.2443], ["Mg", "1a", 0, 0, 0], ["Rh", "1c", 0.5, 0.5, 0.5], ["Rh", "1d", 0, 0, 0.5], ["Rh", "2g", 0, 0.5, 0.8625], ["Bi", "1b", 0.5, 0.5, 0], ["Bi", "2g", 0, 0.5, 0.6332]], "relaxed_in": "r²SCAN", "starting_structure": "a calculated one from the Alexandria database"}, "ground_state": {"method": "r²SCAN", "program": "dft", "energy_above_hull_meV_per_atom": 74, "magnetic_order": "none"}, "notes_on_the_results": {"notes": ["The free electrons' plasma energy is 2.87 eV (3.1 across c and 2.4 along c). The plasmon is given for light polarised across c, where the crystal conducts best. That polarisation's ε₁ first rises through zero at 1.32 eV, but with an ε₂ of 17 that is too damped to count as a plasmon. The lowest zero that is sharp, or has little loss, is the plasmon at 11.60 eV.", "Up to 8 eV, the mean ε₂ of the transitions between bands has a local peak of 18 at 2.0 eV. For light polarised across c, the ε₂ of the transitions between bands is already over 1 at 0.3 eV, the lowest energy that is looked at, so no onset is given. A clear window, in which it stays under 1 just above the plasmon, is looked for only where the plasmon lies under 5 eV.", "At 633 nm, depending on the polarisation, it reflects 50% across c and 47% along c, a contrast of 3 points.", "The absorption of a small sphere of it in water has no strong, clear peak between 0.5 and 5 eV, but rises to 53 μm² per μm³ by 5 eV. The sphere's plasmon needs ε₁ near −3.5 and a small ε₂.", "From 3.94 eV to 5.13 eV, ε₁ is negative for one polarisation and positive for another, and that is the widest of several such stretches. But to count as hyperbolic it has to be larger in size than ε₂ in both, and no such range is 0.05 eV wide. Within that stretch it comes nearest at 4.64 eV, where ε is 1.8 + 6.9i across c and −1.6 + 8.0i along c."]}, "run_times": {"this_property": ["r²SCAN single point with independent-particle optics (10 atoms, 256 k-points, 128-point k-mesh for the optics, 183 bands, k·p interpolation between the k-points): 2.7 min on 4 vCPUs (Intel Xeon)."]}}